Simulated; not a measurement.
{"formula": "ZnSb2", "space_group": "P2_1/c", "property": "Mössbauer parameters", "of": {"nucleus": "121Sb"}, "method": {"name": "r²SCAN+rVV10", "program": "dft", "known_error": "In our tests its isomer shifts missed 16 measured ones by 0.5 mm/s on average, and its quadrupole couplings missed 83 measured ones of various elements, three of them Sb's, by 10% in the median."}, "notes": ["The parameters are for atoms at rest. Velocities are for the γ ray of 37.13 keV. The coupling is eQVzz, for the ground level's tabulated quadrupole moment Q of −543 mb (Stone, IAEA, INDC(NDS)-0833, 2021). A site's number counts its element's sites in the structure's order.", "The isomer shift is against InSb, from the density at the nucleus by a straight line that is fitted to the measured shifts of 16 sites. In our tests that line put InSb itself at +0.47 mm/s, and not at zero. How well it ranks similar crystals hasn't been tested.", "Spin–orbit coupling is left out, which can move the gradients at and beside Sb. In our tests it moved some heavy elements' by next to nothing, and Bi's in Bi₂Se₃ by over half.", "The remaining notes are on the crystal's structure and ground state.", "Without spin–orbit coupling, a narrow gap in r²SCAN+rVV10 of a compound of Sb, Te, Hg or Tl can be too wide as well as too narrow."], "structure": {"cell": {"a": 10.102, "b": 8.443, "c": 8.788, "beta": 102.55}, "sites": [["Zn", "4e", 0.0888, 0.2488, 0.397], ["Zn", "4e", 0.3857, 0.5993, 0.7217], ["Sb", "4e", 0.0509, 0.7461, 0.3879], ["Sb", "4e", 0.241, 0.5065, 0.9247], ["Sb", "4e", 0.2441, 0.5024, 0.4458], ["Sb", "4e", 0.398, 0.5849, 0.2235]], "relaxed_in": "r²SCAN+rVV10", "starting_structure": "a guess, made by putting other elements into another crystal's structure, and relaxing or resizing it with learned potentials"}, "values": {"sites": {"Sb1": {"isomer_shift_mm_per_s": 0.07, "quadrupole_coupling_mm_per_s": 13.96, "Vzz_1e21_V_per_m2": -31.9, "asymmetry": 0.53, "Vzz_axis": "along c"}, "Sb2": {"isomer_shift_mm_per_s": -0.34, "quadrupole_coupling_mm_per_s": 13.73, "Vzz_1e21_V_per_m2": -31.3, "asymmetry": 0.53, "Vzz_axis": "at 29° to its shortest bond (to Zn)"}, "Sb3": {"isomer_shift_mm_per_s": -0.34, "quadrupole_coupling_mm_per_s": 13.52, "Vzz_1e21_V_per_m2": -30.8, "asymmetry": 0.54, "Vzz_axis": "at 28° to its shortest bond (to Zn)"}, "Sb4": {"isomer_shift_mm_per_s": -0.3, "quadrupole_coupling_mm_per_s": 13.29, "Vzz_1e21_V_per_m2": -30.3, "asymmetry": 0.54, "Vzz_axis": "at 27° to its shortest bond (to Zn)"}}, "mean_isomer_shift_mm_per_s": -0.23}, "ground_state": {"method": "r²SCAN+rVV10", "program": "dft", "energy_above_hull_meV_per_atom": 0, "magnetic_order": "none"}, "notes_on_the_results": {"notes": ["By Löwdin's projections, Sb1's valence shell holds 1.73 s and 3.71 p electrons, of which the p orbital along the axis of Vzz holds 1.56 electrons, and the two across it 1.08 each on average; Sb2's valence shell holds 1.75 s and 3.67 p electrons, of which the p orbital along the axis of Vzz holds 1.55 electrons, and the two across it 1.06 each on average; Sb3's valence shell holds 1.75 s and 3.68 p electrons, of which the p orbital along the axis of Vzz holds 1.55 electrons, and the two across it 1.06 each on average. These counts move charge from anions to cations, so they compare only between sites with like neighbours, and to about 0.03 electron. In our tests such counts followed large changes of a gradient, but not always those of about 10%. In a few test crystals an s electron was worth about −19 mm/s of shift, and a p electron +1."]}, "run_times": {"this_property": ["r²SCAN+rVV10 single point with electric field gradients (24 atoms, 60 k-points): 15 s on 16 vCPUs (AMD EPYC).", "r²SCAN+rVV10 single point (24 atoms, 60 k-points): 34 s on 16 vCPUs (AMD EPYC).", "Together these used 13 vCPU-minutes."]}}